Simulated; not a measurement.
{"material": "P6₃/mmc Hf(10-11) on I4₁/amd Sn(100)", "family": "joints between two conductors", "design": {"substrate": "Sn", "film": "Hf", "fit": 1}, "method": "One abrupt interface between two stoichiometric slabs in vacuum, at 0 K, with the film strained to the substrate. Indices are on the axes of each space group's standard setting. Each crystal was relaxed beforehand in r²SCAN+rVV10 in VASP. The learned potential PET-MAD ranked its faces and endings, and with D3 chose the arrangement, and but for magnetic metals and some other magnets set the film's thinning and inner displacements and each slab's far face, which DFT holds as they are. r²SCAN+rVV10 in our DFT code (PAW, 480 eV, dipole correction) relaxed up to 6 Å on each side of the interface, and the same atoms of each slab alone, for up to three pairs of endings. The values are those of the pair with the highest work of separation less the cost of its two cuts, which is the potential's less what the bare slabs gain in DFT.", "check_against_measurements": {"summary": "The works were compared with published values for 30 pairs. The 6 pairs of solid elements, whose values rest on estimated surface energies, were 0.27 J/m² off (root mean square), but the 24 of a metal on a carbide, nitride or boride, mostly measured as liquid drops and then raised by 28% (the median by which the solid metals' calculated surface energies exceed their liquids' measured surface tensions), were 1.3 J/m² too high on average, and their differences hardly beat predicting none (1.15 against 1.26 J/m²). The work functions of 41 faces, nearly all of elements, were 0.31 eV off, and 0.11 eV too low on average. Works between other compounds, and the distance, are unchecked. About a fifth of the library was added after this comparison: most of its magnets, ordered alloys and semimetals, every crystal of over 24 atoms, and those with Pr, Nd or a noble gas.", "properties": {"work of separation": {"bar": "missed, with an error in a change of 1.18 J/m², against a bar of 0.45 and 1.44 for predicting no change", "least_change_taken_as_resolved": "1.45 J/m²"}, "contact potential": {"bar": "missed, with an error in a change of 0.41 eV, against a bar of 0.30 and 0.82 for predicting no change", "least_change_taken_as_resolved": "0.45 eV"}}}, "warnings": ["Nothing tests how far the two crystals would react in time, or whether this interface could be grown. Other faces, endings or oxygen contents can give very different values."], "caution": "Some of these results are doubtful; see the notes after them.", "substrate": {"formula": "Sn", "space_group": "I4_1/amd", "lattice_lengths_A": [5.836, 5.836, 3.185], "face": "(100)", "cells_in_the_ending": 1, "outer_planes_before_relaxing": "Sn₂, Sn₂ at 2.9 Å", "bare_work_function_eV": 4.07}, "film": {"formula": "Hf", "space_group": "P6_3/mmc", "lattice_lengths_A": [3.183, 3.183, 5.022], "face": "(10-11)", "cells_in_the_ending": 1, "outer_planes_before_relaxing": "Hf, Hf at 0.4 Å, Hf at 2.4 Å, Hf at 2.8 Å", "note": "The lattice lengths are the unstrained crystal's, and the bare levels the strained film's.", "bare_work_function_eV": 3.98}, "fit": "2 cells of Hf(10-11) on 2 of Sn(100), with [1-210] along [001], in 37.2 Å² and 36 atoms; the film is strained by +1.9% and +0.1% in the plane and −0.7% along its normal", "values": {"work_of_separation_J_per_m2": 3.11, "shortest_distance_across_A": 2.99, "contact_potential_eV": -0.09}, "standard_errors": {}, "definitions": {"work_of_separation_J_per_m2": "The energy to part the interface into two relaxed slabs, with the film still strained.", "shortest_distance_across_A": "The shortest distance between an atom of the substrate and one of the film.", "contact_potential_eV": "The film's work function less the substrate's, on the bare faces that join."}, "search": ["the learned potential PET-MAD, with D3's dispersion, relaxed 32 placings, and has a work of separation of 3.20 J/m² for this one", "Sn ends, before relaxing and in one cell of its face, in Sn₂, Sn₂ at 2.9 Å", "Hf ends, before relaxing and in one cell of its face, in Hf, Hf at 0.4 Å, Hf at 2.4 Å, Hf at 2.8 Å"], "other_endings": [], "bonding": "shortest distance across 2.99 Å (Hf–Sn, the film's atom first); contacts within 1.17 times their covalent radii and 0.7 Å of both atoms' shortest: Hf–Sn 37.7 per nm² at 2.99–3.29 Å", "structure": {"cell_A": [[3.185, 0.0, 0.0], [0.0, 11.673, 0.0], [0.0, 0.0, 34.56]], "symbols": "Sn Sn Sn Sn Sn Sn Sn Sn Sn Sn Sn Sn Sn Sn Sn Sn Hf Hf Hf Hf Hf Hf Hf Hf Hf Hf Hf Hf Hf Hf Hf Hf Hf Hf Hf Hf", "substrate_atoms": 16, "positions_from_the_learned_potential_A": [[2.75, 2.92, 6.96], [2.75, 0.0, 7.0], [0.95, 11.67, 9.72], [1.42, 2.92, 9.7], [2.65, 2.81, 12.56], [0.65, 11.66, 12.81], [1.03, 0.1, 15.77], [2.52, 2.93, 15.45], [2.75, 8.76, 6.96], [2.75, 5.84, 7.0], [0.95, 5.84, 9.72], [1.42, 8.75, 9.7], [2.59, 8.79, 12.63], [2.84, 5.8, 12.81], [2.68, 5.95, 15.76], [1.16, 8.74, 15.36], [2.66, 6.65, 27.6], [2.66, 3.43, 27.24], [1.08, 5.35, 25.38], [1.07, 2.18, 24.9], [2.66, 3.99, 22.9], [1.07, 6.69, 22.5], [1.06, 2.64, 20.49], [2.64, 5.35, 20.12], [1.11, 7.18, 18.1], [0.97, 4.05, 17.75], [1.07, 0.81, 27.6], [1.07, 9.26, 27.24], [2.67, 11.18, 25.38], [2.66, 8.02, 24.9], [1.07, 9.83, 22.9], [2.66, 0.85, 22.5], [2.67, 8.48, 20.49], [1.07, 11.17, 20.12], [2.62, 1.33, 18.12], [2.73, 9.88, 17.73]], "relaxed_positions_A": [[2.75, 2.92, 6.96], [2.75, 0.0, 7.0], [0.95, 11.67, 9.72], [1.42, 2.92, 9.7], [2.68, 2.89, 12.52], [0.56, 11.69, 12.8], [1.04, 0.07, 15.72], [2.4, 2.91, 15.39], [2.75, 8.76, 6.96], [2.75, 5.84, 7.0], [0.95, 5.84, 9.72], [1.42, 8.75, 9.7], [2.52, 8.86, 12.6], [2.84, 5.87, 12.78], [2.65, 5.91, 15.72], [1.3, 8.73, 15.34], [2.66, 6.6, 27.56], [2.65, 3.38, 27.19], [1.07, 5.3, 25.33], [1.06, 2.14, 24.85], [2.65, 3.94, 22.86], [1.06, 6.64, 22.46], [1.04, 2.61, 20.44], [2.62, 5.3, 20.09], [1.14, 7.15, 18.05], [0.86, 4.03, 17.7], [1.06, 0.76, 27.56], [1.06, 9.22, 27.19], [2.66, 11.13, 25.33], [2.65, 7.97, 24.85], [1.06, 9.78, 22.86], [2.65, 0.8, 22.46], [2.67, 8.45, 20.43], [1.09, 11.14, 20.09], [2.57, 1.31, 18.08], [2.88, 9.87, 17.69]], "largest_force_eV_per_A": 0.04}, "notes_on_the_results": {"warnings": ["The joined cell has rearranged, moving an atom of Sn in Sn by 1.3 Å, and another search could end elsewhere.", "In the joined cell, through much of the slab of Sn, some distances between neighbours have changed by about 0.4 Å beyond any strain, so it may no longer have the structure that is named."]}, "run_times": ["structure search with the learned potential PET-MAD and D3 (36 atoms): 90 s on 16 vCPUs (AMD EPYC).", "r²SCAN+rVV10 relaxation of a slab in our DFT code, 3 runs (16 to 36 atoms): 27 to 93 s each on 16 vCPUs (AMD EPYC).", "r²SCAN+rVV10 single point of a slab in our DFT code, 3 runs (16 to 36 atoms): 14 to 112 s each on 16 vCPUs (AMD EPYC, Intel Xeon)."]}